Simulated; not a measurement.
{"property": "capture of carriers at a defect's level", "host": "wurtzite GaN", "formula": "GaN", "space_group": "P6_3mc", "defect": "As on a site of N next to an interstitial F", "symbol": "As_N–F_i", "level": "(+1/0)", "method": "Every value is calculated by DFT, and not measured, in our plane-wave PAW DFT code. Each is under its method's name: the screened hybrid HSE06; DD-r²SCAN, which is r²SCAN with a share of 1/ε∞ = 0.184 of unscreened exact exchange; the middle-range hybrid HISS; or plain r²SCAN, whose gap is too narrow. The cell has 156 sites, on r²SCAN's lattice, with one mean-value k-point and smooth cutoffs centred on 510 eV (HSE06 and HISS) and 570 eV (DD-r²SCAN and r²SCAN). Each charge's start came from a search of many sites, shapes and spins in r²SCAN and HSE06, on an earlier build. HSE06 relaxed those starts. To find two states that a downhill path joins, one charge's structure is then given the other charge and relaxed. Each method relaxed both states at those spins, and followed each along the line through the minima, with closed shells kept unpolarised. Lower electronic states were searched for at both minima's structures, and not at the other points. The points take a looser SCF tolerance than the default, which moved a test's energy by under 0.2 meV. Where the carrier leaves its orbital on the defect, the difference of the two curves is extended as a straight line. Levels have Kumagai and Oba's correction (Phys. Rev. B 89, 195205), and count from that method's own band edges. The ions beyond the cell are added, as a second vibration that a point charge displaces, to the relaxation energies, Huang–Rhys factors, light, barriers and cross-sections. Cross-sections follow Alkauskas, Yan and Van de Walle (Phys. Rev. B 90, 075202), on each method's anharmonic curves. All take HSE06's electron–phonon coupling with the bands within 26 meV of the edge, uncorrected for the cell's charge, and a point charge's Sommerfeld factor at HSE06's harmonic mean mass. That analysis is by our own code. There is no spin–orbit coupling, dispersion term, vibrational entropy or narrowing of the gap by vibrations.", "lab_check": {"result": "This kind missed most of the marks that were set before it was compared with measurements. Only its levels passed. The figures are HSE06's, mostly for Si, Ge and GaN, and no gate oxide or silicon nitride was checked.", "levels": "Passed in HSE06 and DD-r²SCAN, and missed in the other two. 55 of 57 were found, and missed by 0.13 eV on average (10% of the gap), and by up to 0.67. DD-r²SCAN's missed by 0.13, HISS's by 0.18 and r²SCAN's by 0.28. Differences within a host missed by 0.14 eV, which is 90% of their mean size, though those over 0.2 eV had the right sign in 93% of pairs. The only three in oxides (Ga₂O₃ and ZnO) were all about 0.4 eV too shallow (34 to 71% of their depth). HSE06's gaps of GaN and AlN are 8% too narrow, and the other hybrids' 5 to 16% too wide. Oxides' gaps may be further off.", "relaxation_energies": "Missed. 20 were too large by 0.17 eV on average (53% of the measured mean), as an offset and not a factor, and the other hybrids' were larger still. In GaN about 0.07 eV of that comes from how the measured ones are defined. Changes within a host were good to 28%, and those over 0.1 eV had the right sign in 96% of pairs. Ten phonon energies were 37% too low, largely as they leave out the ions beyond the cell.", "light": "Missed. All 16 energies were too low, by 0.45 eV on average (17%; DD-r²SCAN's missed by 12% and HISS's by 11%) and by up to 1.3 in ZnO, though changes over 0.2 eV within a host all had the right sign. Ten widths in GaN were within 11% on average, but their order was unreliable.", "cross_sections": "Missed badly. 30 of 44 got a value. The 16 that release under three times their relaxation energy were off by a median factor of 10, and by up to 10⁵. The other 14 were off by a median factor of about 6,000, and by up to 10¹⁰ or more, nearly all too low, as were all 7 at attractive centres.", "barriers": "Missed. The cross-sections' own had a value for only 11, which missed by 0.02 eV on average, or as much as their size. Of the 16 classical barriers on the curves, 8 were under 0.1 eV, and the rest were 0.12 to 2.3 eV. So a high barrier or a small cross-section here doesn't show that the real capture is slow."}, "known_error": "A random sample, of 69 levels of 25 defects, was repeated in HSE06 in a cell about twice as large, at one k-point. In gaps over 2 eV the levels moved by 0.3% of the gap on average, the relaxation energies by 1.5% of their mean and the barriers by 5% of theirs. In narrower gaps those were 1.3%, 7% and 27%, the last mostly in a few cases. Cross-sections typically moved under twofold, but at worst by over 10⁵ (in Ge). By the later, fuller set of those repeats, about one in nine distances between the minima, and one in seven Huang–Rhys factors, moved by 10% or more. Searching 26 crossings in all coordinates changed their barriers by about 20% of their mean, and lowered 5 by over 0.1 eV. In a small cell, VASP's HSE06 repeated 172 sums of the two relaxation energies to 0.3% of their mean in the wider gaps, and to 0.5% in the narrower. In one more it ended in another electronic state, and was 55% higher. A barrier that rests on an extended curve is rough. Searching 61 defects again, with three times the random moves, found a lower state at 7 of their 183 stable charges (4%).", "definitions": "Q is the mass-weighted distance along the straight line from the higher charge's minimum (x = 0) to the lower's (x = 1). A charge's relaxation energy is its energy at the other's structure above its own minimum. Its phonon energy is from the cell's curvature along Q about that minimum, and its Huang–Rhys factor counts the phonons in its relaxation. A barrier on the curves is the least classical energy at which the two states meet, with the carrier at its band's edge. Tunnelling or a crossing off the line can make a real activation energy far lower, and a repulsive centre's field adds to it. Marcus's is (released − λ)²/4λ, for the mean relaxation energy λ, where the two are within twofold. A capture is inverted if it releases more than the final charge's relaxation energy. Light's energies are vertical ones, between the level and that band's edge. They're given where they lie in the gap and both charges keep the carrier on the defect, and don't show that it glows. A width is at half height, for a Gaussian. It takes one vibration along the line for all those in the cell, and so is narrower than they would give wherever soft and stiff ones both take part. A cross-section is for direct capture by many phonons alone, into one final structure, and is the coefficient over √(3kT/m), with the density-of-states mass. It leaves out capture through excited or hydrogen-like states, other vibrations, Auger capture and light, so a real one can be far larger. The carrier is taken to be in its band, though many oxides trap holes by themselves. A host's atom between the sites, with an empty site beside it, has sometimes just swung aside by about 1 Å, with its bonds whole. A small v is a vacancy.", "notes_with_values_in_HSE06_unless_they_name_another_method": ["Some of these results are doubtful; see the notes after them."], "band_gap_eV": {"HSE06": 3.21, "DD-r²SCAN": 3.69, "HISS": 4.06, "r²SCAN": 2.36}, "level_above_valence_band_eV": {"HSE06": 2.27, "DD-r²SCAN": 2.35, "HISS": 2.68, "r²SCAN": 1.5}, "distance_between_the_minima_u½Å": {"HSE06": 8.56, "DD-r²SCAN": 8.57, "HISS": 8.71, "r²SCAN": 8.52}, "longest_move_of_an_atom_Å": {"HSE06": 1.25, "DD-r²SCAN": 1.26, "HISS": 1.29, "r²SCAN": 1.24}, "part_of_each_relaxation_energy_from_ions_beyond_the_cell_eV": 0.14, "states": [{"charge": 1, "net_spin_μB": 0, "structure_in_HSE06": "One N lies between the sites, with 3 Ga at 1.85 to 2.08 Å, 1 As at 1.92 Å and 1 F at 2.19 Å. One As lies on a 4-fold site of N, with 1 N at 1.92 Å and 4 Ga at 2.27 to 2.43 Å. One F lies between the sites, with 3 Ga at 1.87 to 2.17 Å and 2 N at 2.19 to 2.38 Å. A 4-fold site of N is empty, 1.16 Å from the N, 3.06 Å from the As and 1.11 Å from the F.", "relaxation_is_a_rough_one_from_an_extended_curve_in": "HSE06, DD-r²SCAN and r²SCAN", "relaxation_energy_eV": {"HSE06": 2.49, "DD-r²SCAN": 2.43, "HISS": 2.84, "r²SCAN": 1.99}, "phonon_energy_meV": {"HSE06": 40, "DD-r²SCAN": 40, "HISS": 42, "r²SCAN": 39}, "Huang_Rhys_factor": {"HSE06": 60.0, "DD-r²SCAN": 58.0, "HISS": 66.0, "r²SCAN": 49.0}}, {"charge": 0, "net_spin_μB": 1, "structure_in_HSE06": "One As lies on a 4-fold site of N, with 4 Ga at 2.28 to 2.33 Å. One F lies between the sites, with 5 Ga at 1.97 to 2.56 Å and 6 N at 2.27 to 2.44 Å. Those two atoms are 4.94 Å apart.", "relaxation_is_a_rough_one_from_an_extended_curve_in": "HSE06, DD-r²SCAN, HISS and r²SCAN", "relaxation_energy_eV": {"HSE06": 1.83, "DD-r²SCAN": 1.83, "HISS": 1.91, "r²SCAN": 1.81}, "phonon_energy_meV": {"HSE06": 43, "DD-r²SCAN": 44, "HISS": 44, "r²SCAN": 44}, "Huang_Rhys_factor": {"HSE06": 40.0, "DD-r²SCAN": 40.0, "HISS": 41.0, "r²SCAN": 39.0}}], "electron_capture": {"reaction": "As_N–F_i(+1) + e⁻ → As_N–F_i(0)", "centre": "attractive", "energy_released_eV": {"HSE06": 0.94, "DD-r²SCAN": 1.34, "HISS": 1.38, "r²SCAN": 0.86}, "barrier_rests_on_an_extended_curve_in": "HSE06", "Marcus's_barrier_eV": {"HSE06": 0.17, "DD-r²SCAN": 0.07, "HISS": 0.1, "r²SCAN": 0.14}, "no_cross_section": "No usable electron–phonon coupling was obtained."}, "hole_capture": {"reaction": "As_N–F_i(0) + h⁺ → As_N–F_i(+1)", "centre": "neutral", "energy_released_eV": {"HSE06": 2.27, "DD-r²SCAN": 2.35, "HISS": 2.68, "r²SCAN": 1.5}, "barrier_rests_on_an_extended_curve_in": "HSE06, DD-r²SCAN and r²SCAN", "barrier_on_the_curves_eV": {"HSE06": 0.05, "DD-r²SCAN": 0.01, "HISS": 0.03}, "Marcus's_barrier_eV": {"HSE06": 0.0, "DD-r²SCAN": 0.01, "HISS": 0.01, "r²SCAN": 0.02}, "no_cross_section": "No usable electron–phonon coupling was obtained."}, "agreement_between_methods": {"the_level_lies": {"in the gap's upper half": "HSE06, DD-r²SCAN, HISS and r²SCAN"}, "the_lower_barrier_on_the_curves_is": {"the hole's": "HSE06, DD-r²SCAN, HISS and r²SCAN"}, "the_electron's_capture_is": {"not inverted": "HSE06, DD-r²SCAN, HISS and r²SCAN"}, "the_hole's_capture_is": {"not inverted": "HSE06, DD-r²SCAN, HISS and r²SCAN"}, "range_of_λ_among_the_hybrids_as_percent_of_its_mean": 11}, "atoms_in_HSE06": {"orbital_that_takes_the_carrier": "By Löwdin's projections at x = 0.5 and one k-point, which can make like atoms differ, it has 34% on N1 (mostly p), 32% on As1 (mostly p) and 6% on Ga7 (mostly p), and 3% on the half of the atoms that is furthest from the defect.", "bonds_and_near_distances_that_change_most_Å_from_+1_to_0": ["Ga2–N1 3.476 → 2.026", "N1–As1 1.918 → 3.073", "Ga9–F1 3.059 → 1.992", "Ga8–F1 2.753 → 1.994", "Ga2–F1 1.865 → 2.546", "Ga4–F1 2.170 → 2.564"], "columns": "atom | place at x = 0, in Å from the defect's middle | move to x = 1, in Å | moments at x = 0 and 1, in μB | Bader charges likewise", "nearest_atoms": ["As1 | -2.27 0.00 -0.03 | -0.13 0.14 0.09 | 0.00 0.36 | -0.39 -0.81", "F1 | 1.84 -0.11 -0.07 | 0.50 -0.62 -0.96 | 0.00 0.01 | -0.83 -0.86", "N1 | -0.35 -0.06 -0.02 | 1.03 0.28 0.21 | 0.00 0.15 | -1.47 -1.57", "Ga1 | -0.62 1.45 1.02 | 0.02 -0.11 -0.06 | 0.00 0.07 | 1.54 1.51", "Ga2 | 2.76 1.23 0.85 | -0.34 -0.14 -0.09 | 0.00 0.02 | 1.73 1.68", "Ga3 | 0.63 0.16 -1.84 | 0.16 0.01 -0.01 | 0.00 0.00 | 1.76 1.77", "Ga4 | 0.62 -1.71 0.74 | 0.16 0.03 0.02 | 0.00 0.00 | 1.76 1.70", "Ga5 | -2.46 -2.07 0.88 | 0.06 0.09 0.00 | 0.00 0.01 | 1.51 1.50", "Ga6 | -2.46 0.17 -2.30 | 0.06 -0.01 0.07 | 0.00 0.01 | 1.53 1.53", "N2 | 4.20 0.19 0.14 | -0.13 0.03 0.05 | 0.00 0.01 | -1.66 -1.65", "Ga7 | -4.12 1.24 0.88 | -0.12 0.03 0.02 | 0.00 0.06 | 1.54 1.51", "Ga8 | 3.95 0.18 -1.81 | -0.01 -0.03 -0.01 | 0.00 0.00 | 1.70 1.76", "Ga9 | 2.34 -2.58 -1.80 | 0.02 0.02 -0.01 | 0.00 0.00 | 1.70 1.76", "N3 | -5.54 0.18 0.11 | -0.07 0.00 0.00 | 0.00 0.08 | -1.66 -1.65"]}, "curves_in_HSE06": {"columns": "x | Q in u½Å | the cell's energy in eV above its own minimum, of As_N–F_i(+1) | of As_N–F_i(0). Brackets mark a point that the curve leaves out, as one charge's electrons are changing their state there or before it, and a dash one that wasn't obtained.", "points": ["-0.34 | -2.89 | 2.663 | (4.033)", "-0.27 | -2.29 | 1.451 | (2.827)", "-0.19 | -1.63 | 0.642 | (2.020)", "-0.12 | -1.00 | 0.213 | (1.590)", "0.00 | 0.00 | 0.000 | (1.354)", "0.10 | 0.86 | 0.110 | (1.330)", "0.20 | 1.71 | 0.381 | 1.253", "0.30 | 2.57 | 0.738 | 1.170", "0.40 | 3.43 | 1.127 | 1.075", "0.50 | 4.28 | 1.498 | 0.953", "0.60 | 5.14 | 1.810 | 0.787", "0.70 | 5.99 | 2.035 | 0.575", "0.80 | 6.85 | 2.162 | 0.333", "0.90 | 7.71 | 2.219 | 0.108", "1.00 | 8.56 | (2.297) | 0.000", "1.12 | 9.61 | (2.697) | 0.281", "1.17 | 10.04 | (3.071) | 0.632", "1.24 | 10.62 | (3.898) | 1.451", "1.30 | 11.15 | (5.101) | 2.663"]}, "host_crystal": {"primitive_cell_Å": ["3.1839 0.0000 0.0000", "-1.5920 2.7574 0.0000", "0.0000 0.0000 5.1846"], "supercell_matrix": [[3, -1, 1], [-2, -3, 2], [1, -2, -2]], "nearest_image_Å": 12.6, "means_over_directions_in_r²SCAN": {"optical_permittivity": 5.43, "static_permittivity": 9.95, "mean_longitudinal_optical_phonon_meV": 91}, "masses_of_one_band_and_valley_in_HSE06": {"electron": {"density_of_states": 0.2, "harmonic_mean": 0.2}, "hole": {"density_of_states": 1.4, "harmonic_mean": 0.51}}}, "notes_on_the_results": {"notes_with_values_in_HSE06_unless_they_name_another_method": ["At the other charge's structure As_N–F_i(+1) has a lower electronic state than the one whose values are given: by 0.09 eV in HISS (net spin 2 μB).", "This As_N–F_i(0) lies 0.64 eV above the lowest that was found at that charge, and so is metastable. The level between the two charges' lowest states is at 1.64 eV from the valence band's edge.", "In As_N–F_i(0) the parts have moved apart.", "In HSE06, DD-r²SCAN, HISS and r²SCAN an atom moves by over 0.6 Å, so one straight vibration describes the change only roughly."]}, "run_times": ["HSE06 relaxation and search for lower electronic states in our DFT code, 4 runs (157 atoms): 23 to 43 s each on one H100.", "HSE06 in our DFT code: both charges' relaxations, the points of both curves, and the searches for lower electronic states (157 atoms): 317 s on one H100.", "HSE06 relaxation of the perfect supercell, and band edges in the primitive cell, in our DFT code (156 atoms): 16 s on one H200.", "HSE06 electron–phonon couplings with the band edges in our DFT code (157 atoms): 94 s on one H100.", "DD-r²SCAN in our DFT code: both charges' relaxations, the points of both curves, and the searches for lower electronic states (157 atoms): 648 s on one H100.", "DD-r²SCAN relaxation of the perfect supercell, and band edges in the primitive cell, in our DFT code (156 atoms): 23 s on one H200.", "HISS in our DFT code: both charges' relaxations, the points of both curves, and the searches for lower electronic states (157 atoms): 575 s on one H100.", "HISS relaxation of the perfect supercell, and band edges in the primitive cell, in our DFT code (156 atoms): 27 s on one H200.", "r²SCAN in our DFT code: both charges' relaxations, the points of both curves, and the searches for lower electronic states (157 atoms): 1,311 s on 32 vCPUs (Intel Xeon 6975P-C).", "r²SCAN relaxation of the perfect supercell, and band edges in the primitive cell, in our DFT code (156 atoms): 24 s on 32 vCPUs (AMD EPYC)."]}